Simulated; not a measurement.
{"formula": "MnSn4Te5", "space_group": "I4", "property": "piezoelectric response", "method": {"name": "r²SCAN+U+rVV10 (U = 1.7 eV on Mn), from the Berry phases and stresses of strained cells, the Born charges and the vibrations at Γ, at 0 K", "program": "dft", "known_error": "In our tests of r²SCAN on three crystals like wurtzite, d₃₃ was 2 to 20% from the measured one, and a soft crystal's coefficients, or those whose electrons' and atoms' parts largely cancel, can be much further off; none of those tests was on a magnet or was in r²SCAN+U+rVV10."}, "notes": ["The values leave out spin–orbit coupling.", "The remaining notes are on the crystal's structure and ground state.", "r²SCAN+rVV10 can choose the wrong magnetic order, or give one to a crystal that really has none."], "caution": "The crystal's structure or ground state is in some doubt; see the notes after the results.", "values": {"largest_longitudinal_e_C_per_m2": 0.0, "largest_longitudinal_d_pC_per_N": 0.0, "largest_shear_d_pC_per_N": 0.0, "size_of_hydrostatic_d_pC_per_N": 0.0, "largest_longitudinal_g_mV_m_per_N": 0.0, "largest_thickness_coupling_k2_percent": 0.0, "largest_shear_thickness_coupling_k2_percent": 0.0, "largest_clamped_film_e31f_C_per_m2": 0.0, "largest_harvesting_figure_GPa": 0.0, "e_C_per_m2": null, "d_pC_per_N": null}, "structure": {"cell": {"a": 9.836, "c": 6.28}, "sites": [["Mn", "2a", 0, 0, 0], ["Sn", "8c", 0.0987, 0.299, 0.5208], ["Te", "2a", 0, 0, 0.5327], ["Te", "8c", 0.0948, 0.2834, 0.0279]], "relaxed_in": "r²SCAN+rVV10", "starting_structure": "a calculated one from the Alexandria database"}, "ground_state": {"method": "r²SCAN+rVV10", "program": "dft", "energy_above_hull_meV_per_atom": 30, "magnetic_order": "antiferromagnetic"}, "notes_on_the_results": {"notes": ["In r²SCAN+rVV10 the gap is under 0.3 eV, so the crystal was relaxed again in r²SCAN+U+rVV10, with a U of 1.7 eV on Mn. These results are for that crystal, and the structure that is given is the one from which it began. The new cell is 0.2% larger, with the space group I4/m, and its gap on the k-mesh is 0.35 eV. Any axes, sites and symmetries in these results are that group's.", "As relaxed in r²SCAN+U+rVV10, the crystal isn't piezoelectric, since the crystal has an inversion centre.", "The remaining notes are on the crystal's structure and ground state.", "The ground state's band edges weren't searched for again with spin–orbit coupling, so its gap with that may be too wide.", "Calculated moments can open a gap as narrow as this crystal's in one that is really a metal, as r²SCAN's do in TaSe₂, though a real gap may also be wider."]}, "run_times": {"this_property": ["r²SCAN+U+rVV10 single point, 4 runs (20 atoms, spin-polarised): from 7 s (12 k-points, light settings) to 42 s (96 k-points) on 16 vCPUs, summing to 70 s.", "r²SCAN+U+rVV10 relaxation, 3 runs (20 atoms, spin-polarised): from 84 s (75 k-points, 4 steps) to 2.2 min (40 k-points, 4 steps) on 16 vCPUs (Intel Xeon), summing to 5.8 min.", "r²SCAN+U+rVV10 search for the lowest filling of the orbitals (20 atoms, 6 k-points, spin-polarised, light settings): 33 s on 4 vCPUs (Intel Xeon).", "r²SCAN+U+rVV10 single point with band energies, 4 runs (20 atoms, 75 k-points, spin-polarised): from 1.9 min (bands at 78 k-points) to 3.4 min (bands at 75 k-points) on 16 vCPUs, summing to 11 min.", "Together these used 4.8 vCPU-hours."]}}